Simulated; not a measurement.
{"formula": "Y3Fe7Si2", "space_group": "R-3m", "property": "altermagnetism and spin splitting", "method": {"name": "r²SCAN", "program": "dft", "known_error": "Its classing of a given order agreed with a second analysis for all 137 antiferromagnets in our tests, so it is as sure as the calculated order and structure."}, "notes": ["The remaining notes are on the crystal's structure and ground state.", "r²SCAN puts the magnetic metals Cr, Fe and Co too low in energy beside many of their compounds, so one that has been made can seem unstable, most of all where that element is among its competing phases.", "r²SCAN can give a metal moments that are too large, or that the real one lacks, and can choose the wrong order."], "structure": {"cell": {"a": 5.2, "c": 23.882}, "sites": [["Y", "3a", 0, 0, 0], ["Y", "6c", 0, 0, 0.1418], ["Fe", "3b", 0, 0, 0.5], ["Fe", "18h", 0.1647, 0.8353, 0.4125], ["Si", "6c", 0, 0, 0.3317]], "relaxed_in": "r²SCAN", "starting_structure": "a calculated one from the Alexandria database"}, "values": {"is_altermagnet": false, "largest_spin_moment_within_a_sphere_μB": 2.71}, "ground_state": {"method": "r²SCAN", "program": "dft", "energy_above_hull_meV_per_atom": 93, "magnetic_order": "antiferromagnetic"}, "notes_on_the_results": {"notes": ["In the calculated order, spins are parallel out to 2.63 Å, and opposed in all of the Fe2–Fe2 pairs at 3.78 Å and in none at 4.44 Å. An element's sites are numbered as they come in the structure. The real crystal's pattern can be another.", "It isn't an altermagnet, since a translation takes one spin's atoms to the other's, which makes the two spins' bands the same at every k-point. None of the orders that were searched is one."]}}